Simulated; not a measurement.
{"step": "RuF* + H* → Ru* + HF*", "face": "CsCl-type RuSi(110)", "about": "Part of a network of reactions for the thermal atomic layer deposition of RuSi on itself. The slab was cut from the crystal at rev-vdW-DF2's lattice (a = 2.931 Å), and is 6.3 Å thick, with its lowest 50% of atoms held and Ru and Si outermost. In rev-vdW-DF2 it had the lowest surface energy of 8 endings of 5 low-index faces that aren't polar, each in its smallest cell, at chemical potentials midway between those of the film's equilibria with its two neighbouring solids. In rev-vdW-DF2's tests of this slab with Cl, CO and an adatom, a finer k-mesh than the energies' moved an energy of adsorption by up to 0.03 eV (1.5%), a wider cell (where the site was the same) by 0.02 eV (1.1%), and more held layers by 0.04 eV (2.2%), where the percentages are of those energies' mean size. The film is taken to be this form of the crystal, though it may grow in another, or be amorphous.", "method": "Plane-wave PAW DFT in our DFT code. rev-vdW-DF2 made the structures and vibrations, from starts that learned potentials proposed, and r²SCAN+rVV10, optB88-vdW and RPBE are single points on those structures. optB88-vdW is close kin to rev-vdW-DF2, so their agreement shows little, and RPBE has no dispersion, so it binds large fragments too weakly. A star marks what is adsorbed. Each fragment is alone in its cell on a clean face, where a film that grows is crowded and rough. Energies are electronic, with no zero-point energy unless they say so. The slab is Ru32Si32, with its lowest 32 atoms held, in a cell of 0.97 nm² by 22.5 Å, with a dipole correction. Its k-mesh is 2×2 shifted for structures and 3×3 for energies, which are extrapolated from a Gaussian smearing of 0.2 eV. Each energy had a search for lower electronic states. rev-vdW-DF2's also tested for a magnet, and the other methods have spin only where it found one. Wavenumbers are with the slab held still, so by the reduced mass the stretch of a bond to one of its atoms is too low, by up to about half where that atom is much the lighter. Reactants and products are each at their lowest found, and apart, from runs that aren't among those timed here. Atoms count as bonded within 1.22 times the sum of their covalent radii plus 0.1 Å, and hollows of different stacking aren't told apart.", "search": "The learned potential PET-MAD began 36 scans and 80 guesses with the bonds half made, and refined the lowest. Another learned potential climbed from 32 copies of the lowest tops. DFT tried 2 of the lowest paths, and a lower one may exist. Moves between sites and conformers are taken to be faster than the step. One calculator jumped between all these structures, which is the likely cause of any warning on its trajectory's energy.", "known_errors": ["Against 15 barriers of small molecules on Ru, Rh, Ir and NiAl, derived from measurements (three are those of functionals that match molecular beams, one of them RPBE), the mean absolute error was 0.41 eV (46% of the mean size) in rev-vdW-DF2, 0.50 (55%) in r²SCAN+rVV10, 0.35 (39%) in optB88-vdW and 0.16 (18%) in RPBE. On average rev-vdW-DF2 put the 7 from the gas 0.56 eV (77%) too low, the 5 splittings on the surface 0.29 eV (31%) too low and the 3 recombinations 0.28 eV (22%) too high. In rev-vdW-DF2, 29 differences between them of over 0.2 eV (0.87 on average) were 58% off, and 86% had the right sign. So rev-vdW-DF2 missed our pass mark (0.2 eV and 25%, with differences under 50% off and 85% right in sign). RPBE met it. Trends between faces are barely tested. No measured case had a halogen, a precursor or a large ligand, or was on Mo or a silicide.", "In all 26 whole reactions that were checked against tabulated enthalpies (of metal halides, carbonyls and RuO₄), all four methods put the way from the gaseous precursor to the film too far uphill, by a mean 1.6 to 1.9 eV a molecule (47% to 57% of the mean size). Their spread doesn't show this error, and how it's shared among the steps is unknown.", "A random 162 steps were searched again on PET-MAD alone, about three times as hard and from another seed. In rev-vdW-DF2 its top was over 0.1 eV lower (about 14% of a typical barrier) in 24, and that much higher in 11. Only 10 of the lower ones were converged saddles that lead to the products, and those were at most 0.5 eV lower.", "As a test of the program alone, VASP made r²SCAN+rVV10 single points on the same structures for 1099 steps of smaller fragments without spin. Its barriers differed from our DFT code's by a mean 0.004 eV (0.6% of their mean size), and by at most 0.03."], "outcome": "The top is a saddle that was converged on DFT's forces, with a negative curvature along its mode. DFT relaxations from its two sides gave the structures before and after it. Those could stop at 0.05 eV/Å, so either may be a shelf and no true minimum. It's the highest point of a path of several stages, not all of which DFT followed.", "top_above_the_reactants_eV": {"rev-vdW-DF2": 1.03, "r²SCAN+rVV10": 0.94, "optB88-vdW": 1.03, "RPBE": 0.79, "range": "0.24 eV, 25% of their mean size (0.09 eV without RPBE)"}, "reaction_energy_eV": {"rev-vdW-DF2": 1.02, "r²SCAN+rVV10": 0.95, "optB88-vdW": 1.01, "RPBE": 0.82, "range": "0.20 eV, 21% of their mean size (0.07 eV without RPBE)", "signs": "agree"}, "rates": {"about": "By transition-state theory, at kT/h over the highest in free energy of the top and the two sides, with no tunnelling, diffusion or count of equivalent paths. Where two fragments meet, a constant is per site, and is to be multiplied by both coverages. The adsorbate's atoms vibrate harmonically on a rigid slab, with imaginary modes and those under 50 cm⁻¹ raised to that, which understates the entropy of what is loosely bound.", "°C": [200, 300, 400], "forward": {"rev-vdW-DF2_zero_point_change_to_the_top_eV": 0.04, "rev-vdW-DF2_prefactor_over_the_top_at_300_°C_per_s": "1.1e+14", "log10_rate_constant_per_s": {"rev-vdW-DF2": [2.5, 4.6, 6.0], "r²SCAN+rVV10": [3.4, 5.4, 6.7], "optB88-vdW": [2.5, 4.6, 6.1], "RPBE": [5.0, 6.7, 7.8], "range": [2.5, 2.1, 1.8], "range_without_RPBE": [0.9, 0.8, 0.7]}}, "backward": {"rev-vdW-DF2_zero_point_change_to_the_top_eV": 0.0, "rev-vdW-DF2_prefactor_over_the_top_at_300_°C_per_s": "3.4e+12", "log10_rate_constant_per_s": {"rev-vdW-DF2": [12.4, 12.5, 12.5], "r²SCAN+rVV10": [12.7, 12.7, 12.7], "optB88-vdW": [12.4, 12.4, 12.5], "RPBE": [12.8, 12.8, 12.8], "range": [0.4, 0.4, 0.3], "range_without_RPBE": [0.3, 0.3, 0.2]}}}, "in_rev-vdW-DF2": {"apart": {"RuF*": "Ru to 2 Ru and 2 Si", "H*": "H to 1 Ru", "Ru*": "Ru to 2 Ru and 2 Si", "HF*": "no bond to the slab"}, "along_the_path": {"before": {"eV_against_the_top_on_the_structures_mesh": -0.3, "parting_Ru1–F2_Å": 2.38, "forming_F2–H3_Å": 0.97, "bonded": "Ru to 2 Ru and 2 Si"}, "top": {"eV_against_the_top_on_the_structures_mesh": 0.0, "parting_Ru1–F2_Å": 4.42, "forming_F2–H3_Å": 0.94, "bonded": "Ru to 2 Ru and 2 Si"}, "after": {"eV_against_the_top_on_the_structures_mesh": -0.05, "parting_Ru1–F2_Å": 5.21, "forming_F2–H3_Å": 0.95, "bonded": "Ru to 2 Ru and 2 Si"}}, "at_the_top": {"bonds_to_the_slab_Å": {"Ru1–Si(s)": [2.27, 2.27], "Ru1–Ru(s)": [2.61, 2.67]}, "own_bonds_Å": {"F2–H3": 0.94}, "bader_charge_e": -0.68, "bader_charges_e": {"Ru1": -0.62, "F2": -0.72, "H3": 0.66}, "work_function_eV": {"clean": 5.14, "with_it": 5.38}, "d_band_centre_of_the_bonded_atoms_when_clean_eV": -1.33, "moment_of_the_cell_μB": 1.04, "largest_move_of_a_slab_atom_Å": 0.26, "wavenumbers_cm-1": "78i 31 55 73 103 168 189 219 3719", "structure_Å": "Ru1 0.00 0.00 1.49; F2 -3.27 2.31 3.37; H3 -3.50 2.47 2.47; Si(s) 1.04 1.37 0.02; Si(s) -0.95 -1.44 0.02; Ru(s) 1.75 -1.24 -0.11; Ru(s) -1.69 1.19 -0.11"}}, "run_times": ["a search for a fragment's poses with the learned potential PET-MAD (66 atoms): 126 s on 16 vCPUs (Intel Xeon).", "a search for a step's saddles with the learned potential PET-MAD (67 atoms): 1,698 s on 16 vCPUs (AMD EPYC).", "rev-vdW-DF2 search for a saddle and its ends in our DFT code, with the learned potential PET-MAD choosing the steps (67 atoms): 1,282 s on 16 vCPUs (Intel Xeon).", "rev-vdW-DF2 relaxation of a slab in our DFT code (64 atoms): 22 s on 16 vCPUs (AMD EPYC).", "rev-vdW-DF2 single point on a slab in our DFT code, with a search for lower electronic states, 3 runs (64 to 67 atoms): 13 to 145 s each on 16 vCPUs (AMD EPYC).", "r²SCAN+rVV10 single point on a slab in our DFT code, with a search for lower electronic states, 2 runs (64 to 67 atoms): 57 to 263 s each on 16 vCPUs (AMD EPYC).", "optB88-vdW single point on a slab in our DFT code, with a search for lower electronic states, 2 runs (64 to 67 atoms): 25 to 154 s each on 16 vCPUs (AMD EPYC).", "RPBE single point on a slab in our DFT code, with a search for lower electronic states, 2 runs (64 to 67 atoms): 15 to 138 s each on 16 vCPUs (AMD EPYC).", "searches for saddles and their ends with a learned potential, and not DFT (67 atoms): 26 s on one shared H100.", "rev-vdW-DF2 force constants of an adsorbate by finite differences in our DFT code (67 atoms): 255 s on 16 vCPUs (AMD EPYC)."]}